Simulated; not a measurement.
{"formula": "Ag2CdGeS4", "space_group": "I-42m", "property": "piezoelectric response", "method": {"name": "r²SCAN, from the Berry phases and stresses of strained cells, the Born charges and the vibrations at Γ, at 0 K", "program": "dft", "known_error": "In our tests of r²SCAN on three crystals like wurtzite, d₃₃ was 2 to 20% from the measured one, and a soft crystal's coefficients, or those whose electrons' and atoms' parts largely cancel, can be much further off."}, "notes": ["The coefficients are the independent ones of one domain, in Voigt's notation, with x along a and y in the plane of a and b. e is for a held strain, and d for a free crystal. Both change sign in the inverted crystal.", "The remaining notes are on the crystal's structure and ground state.", "r²SCAN puts Cu's and Ag's filled d levels too high, so such a compound's gap is typically 0.6 to 1.1 eV too narrow, and can close."], "structure": {"cell": {"a": 5.607, "c": 11.712}, "sites": [["Ag", "4d", 0, 0.5, 0.25], ["Cd", "2a", 0, 0, 0], ["Ge", "2b", 0, 0, 0.5], ["S", "8i", 0.2248, 0.2248, 0.3848]], "relaxed_in": "r²SCAN", "starting_structure": "a calculated one from the Alexandria database"}, "values": {"largest_longitudinal_e_C_per_m2": 0.34, "largest_longitudinal_d_pC_per_N": 8.0, "largest_shear_d_pC_per_N": 15.9, "size_of_hydrostatic_d_pC_per_N": 0.0, "largest_longitudinal_g_mV_m_per_N": 89.6, "largest_thickness_coupling_k2_percent": 1.5, "largest_shear_thickness_coupling_k2_percent": 5.3, "largest_clamped_film_e31f_C_per_m2": 0.38, "largest_harvesting_figure_GPa": 1.6, "e_C_per_m2": {"e14": -0.32, "e36": -0.25}, "d_pC_per_N": {"d14": -15.9, "d36": -9.7}, "elastic_constants_GPa": {"C11": 74.9, "C12": 56.3, "C13": 54.0, "C33": 77.7, "C44": 20.0, "C66": 25.3}}, "ground_state": {"method": "r²SCAN", "program": "dft", "energy_above_hull_meV_per_atom": 15, "magnetic_order": "none"}, "notes_on_the_results": {"notes": ["The longitudinal e is largest in size along (x, y, z) = (0.58, 0.58, 0.58), at −0.34 C/m². Of that, +0.67 comes from the electrons with the atoms held, and −1.01 from the atoms' shifts.", "A plate's most nearly longitudinal thickness vibration has a coupling k² of up to 1.5%, with the plate's normal along (x, y, z) = (0.57, 0.57, 0.60). Along it, the static permittivity with the cell held is 9.6, and the stiffness against stretching is 91 GPa. A shear thickness vibration's k² is up to 5.3%, with the normal along the lattice's [110]. Its motion is along (x, y, z) = (0.00, 0.00, 1.00), with an e of 0.32 C/m² in size and a stiffness at zero field of 20.0 GPa. The static permittivity along that normal is 10.1.", "In a film that its substrate holds in the plane, the transverse coefficient e₃₁,f, which is the charge on its faces for a stretch in the plane, is up to 0.38 C/m² in size, with the film's normal along (x, y, z) = (0.58, 0.58, 0.57). With that normal, e₃₁,f is +0.38 C/m² for a stretch along (x, y, z) = (−0.40, −0.40, 0.82), against +0.32 for one across that. Of the +0.38, −0.74 comes from the electrons with the atoms held, and +1.12 from the atoms' shifts. The harvesting figure e₃₁,f²/ε is up to 1.6 GPa, with the normal along (x, y, z) = (0.58, 0.58, 0.57), where the film's relative permittivity is 9.8.", "In size, the largest longitudinal d is 8.0 pC/N, along (x, y, z) = (0.58, 0.58, 0.58). The largest voltage coefficient g of a plate with electrodes on its faces, which is d over the free crystal's permittivity, both along its normal, is 89.6 mV m/N, along (x, y, z) = (0.57, 0.57, 0.60). The largest shear coefficient of any cut is 15.9 pC/N in size, with the field along a, and the shear in the plane normal to the field. The crystal isn't polar, so an equal pressure on all sides gives no polarisation.", "The remaining notes are on the crystal's structure and ground state.", "The crystal lies 15 meV per atom above another structure of this formula, one from the Materials Project in space group Pna2_1."]}, "run_times": {"this_property": ["r²SCAN DFPT Γ-point phonons, permittivity and Born charges with their ground state (8 atoms, 147 k-points, further k-points of its own for the field's response): 37 s on 16 vCPUs (AMD EPYC).", "r²SCAN single point with Berry-phase polarisation, 3 runs (8 atoms, 8×8×8 k-mesh): 69 to 95 s each on 4 vCPUs (AMD EPYC), summing to 4.2 min.", "r²SCAN single point with Berry-phase polarisation, 2 runs (8 atoms, 8×8×8 k-mesh): 36 to 48 s each on 16 vCPUs.", "Together these used 49 vCPU-minutes."]}}